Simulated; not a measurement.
{"series": "X–H + H on an anion → bare X + H₂, in a cell of charge +1 (X is the site's own atom), at the dangling bond that H123 leaves in a stack of SiO₂ on Si(110), and in stacks of the same bonding, by the channel's share of Ge", "what_changes": "the channel's share of Ge", "about": "These values are gathered from the members' own records, and the series may have further members that aren't given here. A pair of members is compared in the methods that have both. The methods disagree on it if two put it in opposite orders, each by more than any stated margin, and it's otherwise too close to tell if one is within that margin. Signs are counted likewise. A percentage is null where the mean size is within the margin. Agreement between methods doesn't show that they're right.", "quantities": [{"quantity": "the barrier from the start, in eV", "methods_and_checks": [{"for": ["0%: a dangling bond on Si, backed by two O and one Si, with Si"], "about": "Plane-wave PAW DFT, with waves that fade out about a cutoff of 510 eV and end at 561, the one k-point (¼, ¼, ¼) and 0.01 eV of Gaussian smearing. A learned potential proposed each route, and r²SCAN and HSE06 each relaxed its ends and its elastic band, unless a member's note says otherwise. The other hybrids are single points on HSE06's path, and the other functionals on r²SCAN's. Each member has its own lowest route, so the partner atoms can differ, as well as what the series changes. A route has a start and an end. Each is this route's own local minimum, with the reactants or the products side by side, and their lowest form can lie well under it. A site alone was relaxed once from the clean stack's structure, with no search for lower forms. Against 10 measured activation energies of H₂'s reaction with dangling bonds and of the H's loss, with zero-point terms, HSE06 was 0.35 eV off on average (16% of their size). That missed our marks, but beat predicting no change between like cases. The others' mean misses were: HISS 0.36 eV (17%), r²SCAN 0.39 eV (18%). At the Si and Ge of a channel, its barriers counted from H₂ in the gas were on average 0.33 eV too low (21%), and its energies to free an H atom 0.48 eV too high (18%). Some of the measured barriers count from H₂ dissolved in the oxide, which could move that first error by 0.1 eV (6%) either way. Those are all in Si, SiGe, SiC or SiO₂, and no other material's, passivant's or step's energy was checked. For SiO₂ on Si(110), the HSE06 barrier for holes from Si into amorphous SiO₂, as a mean over its interfaces, is 0.91 eV (20%) under the median of 4 laboratories' measurements. For SiO₂ on Si(110), the HSE06 barrier for electrons from the valence edge of Si into amorphous SiO₂, as a mean over its interfaces, is 0.33 eV (8%) under the median of 2 laboratories' measurements."}, {"for": ["25%: a dangling bond on Si, backed by two O and one Si, with Si₀.₇₅Ge₀.₂₅"], "about": "Plane-wave PAW DFT, with waves that fade out about a cutoff of 510 eV and end at 561, the one k-point (¼, ¼, ¼) and 0.01 eV of Gaussian smearing. A learned potential proposed each route, and r²SCAN and HSE06 each relaxed its ends and its elastic band, unless a member's note says otherwise. The other hybrids are single points on HSE06's path, and the other functionals on r²SCAN's. Each member has its own lowest route, so the partner atoms can differ, as well as what the series changes. A route has a start and an end. Each is this route's own local minimum, with the reactants or the products side by side, and their lowest form can lie well under it. A site alone was relaxed once from the clean stack's structure, with no search for lower forms. Against 10 measured activation energies of H₂'s reaction with dangling bonds and of the H's loss, with zero-point terms, HSE06 was 0.35 eV off on average (16% of their size). That missed our marks, but beat predicting no change between like cases. The others' mean misses were: HISS 0.36 eV (17%), r²SCAN 0.39 eV (18%). At the Si and Ge of a channel, its barriers counted from H₂ in the gas were on average 0.33 eV too low (21%), and its energies to free an H atom 0.48 eV too high (18%). Some of the measured barriers count from H₂ dissolved in the oxide, which could move that first error by 0.1 eV (6%) either way. Those are all in Si, SiGe, SiC or SiO₂, and no other material's, passivant's or step's energy was checked."}], "members": [{"member": "0%: a dangling bond on Si, backed by two O and one Si, with Si", "HSE06": 0.45, "HISS": 0.56, "r²SCAN": 0.33}, {"member": "25%: a dangling bond on Si, backed by two O and one Si, with Si₀.₇₅Ge₀.₂₅", "HSE06": 0.44, "HISS": 0.56, "r²SCAN": 0.33}], "agreement": {"margin": 0.05, "all methods": {"on_each_member's_sign": {"agree": 2, "disagree": 0}, "on_each_pair's_order": {"agree": 0, "disagree": 0, "too_close_to_tell": 1}}, "HISS against HSE06": {"on_each_member's_sign": {"agree": 2, "disagree": 0}, "on_each_pair's_order": {"agree": 0, "disagree": 0, "too_close_to_tell": 1}, "mean_difference": 0.115, "mean_absolute_difference_as_percent_of_the_mean_size": 25.8, "mean_absolute_difference_in_changes_between_members_as_percent_of_their_mean_size": null}, "r²SCAN against HSE06": {"on_each_member's_sign": {"agree": 2, "disagree": 0}, "on_each_pair's_order": {"agree": 0, "disagree": 0, "too_close_to_tell": 1}, "mean_difference": -0.115, "mean_absolute_difference_as_percent_of_the_mean_size": 25.8, "mean_absolute_difference_in_changes_between_members_as_percent_of_their_mean_size": null}}}, {"quantity": "the reverse barrier, in eV", "methods_and_checks": [{"for": ["0%: a dangling bond on Si, backed by two O and one Si, with Si"], "about": "Plane-wave PAW DFT, with waves that fade out about a cutoff of 510 eV and end at 561, the one k-point (¼, ¼, ¼) and 0.01 eV of Gaussian smearing. A learned potential proposed each route, and r²SCAN and HSE06 each relaxed its ends and its elastic band, unless a member's note says otherwise. The other hybrids are single points on HSE06's path, and the other functionals on r²SCAN's. Each member has its own lowest route, so the partner atoms can differ, as well as what the series changes. A route has a start and an end. Each is this route's own local minimum, with the reactants or the products side by side, and their lowest form can lie well under it. A site alone was relaxed once from the clean stack's structure, with no search for lower forms. Against 10 measured activation energies of H₂'s reaction with dangling bonds and of the H's loss, with zero-point terms, HSE06 was 0.35 eV off on average (16% of their size). That missed our marks, but beat predicting no change between like cases. The others' mean misses were: HISS 0.36 eV (17%), r²SCAN 0.39 eV (18%). At the Si and Ge of a channel, its barriers counted from H₂ in the gas were on average 0.33 eV too low (21%), and its energies to free an H atom 0.48 eV too high (18%). Some of the measured barriers count from H₂ dissolved in the oxide, which could move that first error by 0.1 eV (6%) either way. Those are all in Si, SiGe, SiC or SiO₂, and no other material's, passivant's or step's energy was checked. For SiO₂ on Si(110), the HSE06 barrier for holes from Si into amorphous SiO₂, as a mean over its interfaces, is 0.91 eV (20%) under the median of 4 laboratories' measurements. For SiO₂ on Si(110), the HSE06 barrier for electrons from the valence edge of Si into amorphous SiO₂, as a mean over its interfaces, is 0.33 eV (8%) under the median of 2 laboratories' measurements."}, {"for": ["25%: a dangling bond on Si, backed by two O and one Si, with Si₀.₇₅Ge₀.₂₅"], "about": "Plane-wave PAW DFT, with waves that fade out about a cutoff of 510 eV and end at 561, the one k-point (¼, ¼, ¼) and 0.01 eV of Gaussian smearing. A learned potential proposed each route, and r²SCAN and HSE06 each relaxed its ends and its elastic band, unless a member's note says otherwise. The other hybrids are single points on HSE06's path, and the other functionals on r²SCAN's. Each member has its own lowest route, so the partner atoms can differ, as well as what the series changes. A route has a start and an end. Each is this route's own local minimum, with the reactants or the products side by side, and their lowest form can lie well under it. A site alone was relaxed once from the clean stack's structure, with no search for lower forms. Against 10 measured activation energies of H₂'s reaction with dangling bonds and of the H's loss, with zero-point terms, HSE06 was 0.35 eV off on average (16% of their size). That missed our marks, but beat predicting no change between like cases. The others' mean misses were: HISS 0.36 eV (17%), r²SCAN 0.39 eV (18%). At the Si and Ge of a channel, its barriers counted from H₂ in the gas were on average 0.33 eV too low (21%), and its energies to free an H atom 0.48 eV too high (18%). Some of the measured barriers count from H₂ dissolved in the oxide, which could move that first error by 0.1 eV (6%) either way. Those are all in Si, SiGe, SiC or SiO₂, and no other material's, passivant's or step's energy was checked."}], "members": [{"member": "0%: a dangling bond on Si, backed by two O and one Si, with Si", "HSE06": 0.33, "HISS": 0.41, "r²SCAN": 0.31}, {"member": "25%: a dangling bond on Si, backed by two O and one Si, with Si₀.₇₅Ge₀.₂₅", "HSE06": 0.33, "HISS": 0.41, "r²SCAN": 0.31}], "agreement": {"margin": 0.05, "all methods": {"on_each_member's_sign": {"agree": 2, "disagree": 0}, "on_each_pair's_order": {"agree": 0, "disagree": 0, "too_close_to_tell": 1}}, "HISS against HSE06": {"on_each_member's_sign": {"agree": 2, "disagree": 0}, "on_each_pair's_order": {"agree": 0, "disagree": 0, "too_close_to_tell": 1}, "mean_difference": 0.08, "mean_absolute_difference_as_percent_of_the_mean_size": 24.2, "mean_absolute_difference_in_changes_between_members_as_percent_of_their_mean_size": null}, "r²SCAN against HSE06": {"on_each_member's_sign": {"agree": 2, "disagree": 0}, "on_each_pair's_order": {"agree": 0, "disagree": 0, "too_close_to_tell": 1}, "mean_difference": -0.02, "mean_absolute_difference_as_percent_of_the_mean_size": 6.1, "mean_absolute_difference_in_changes_between_members_as_percent_of_their_mean_size": null}}}, {"quantity": "the reaction energy, in eV", "methods_and_checks": [{"for": ["0%: a dangling bond on Si, backed by two O and one Si, with Si"], "about": "Plane-wave PAW DFT, with waves that fade out about a cutoff of 510 eV and end at 561, the one k-point (¼, ¼, ¼) and 0.01 eV of Gaussian smearing. A learned potential proposed each route, and r²SCAN and HSE06 each relaxed its ends and its elastic band, unless a member's note says otherwise. The other hybrids are single points on HSE06's path, and the other functionals on r²SCAN's. Each member has its own lowest route, so the partner atoms can differ, as well as what the series changes. A route has a start and an end. Each is this route's own local minimum, with the reactants or the products side by side, and their lowest form can lie well under it. A site alone was relaxed once from the clean stack's structure, with no search for lower forms. Against 10 measured activation energies of H₂'s reaction with dangling bonds and of the H's loss, with zero-point terms, HSE06 was 0.35 eV off on average (16% of their size). That missed our marks, but beat predicting no change between like cases. The others' mean misses were: HISS 0.36 eV (17%), r²SCAN 0.39 eV (18%). At the Si and Ge of a channel, its barriers counted from H₂ in the gas were on average 0.33 eV too low (21%), and its energies to free an H atom 0.48 eV too high (18%). Some of the measured barriers count from H₂ dissolved in the oxide, which could move that first error by 0.1 eV (6%) either way. Those are all in Si, SiGe, SiC or SiO₂, and no other material's, passivant's or step's energy was checked. For SiO₂ on Si(110), the HSE06 barrier for holes from Si into amorphous SiO₂, as a mean over its interfaces, is 0.91 eV (20%) under the median of 4 laboratories' measurements. For SiO₂ on Si(110), the HSE06 barrier for electrons from the valence edge of Si into amorphous SiO₂, as a mean over its interfaces, is 0.33 eV (8%) under the median of 2 laboratories' measurements."}, {"for": ["25%: a dangling bond on Si, backed by two O and one Si, with Si₀.₇₅Ge₀.₂₅"], "about": "Plane-wave PAW DFT, with waves that fade out about a cutoff of 510 eV and end at 561, the one k-point (¼, ¼, ¼) and 0.01 eV of Gaussian smearing. A learned potential proposed each route, and r²SCAN and HSE06 each relaxed its ends and its elastic band, unless a member's note says otherwise. The other hybrids are single points on HSE06's path, and the other functionals on r²SCAN's. Each member has its own lowest route, so the partner atoms can differ, as well as what the series changes. A route has a start and an end. Each is this route's own local minimum, with the reactants or the products side by side, and their lowest form can lie well under it. A site alone was relaxed once from the clean stack's structure, with no search for lower forms. Against 10 measured activation energies of H₂'s reaction with dangling bonds and of the H's loss, with zero-point terms, HSE06 was 0.35 eV off on average (16% of their size). That missed our marks, but beat predicting no change between like cases. The others' mean misses were: HISS 0.36 eV (17%), r²SCAN 0.39 eV (18%). At the Si and Ge of a channel, its barriers counted from H₂ in the gas were on average 0.33 eV too low (21%), and its energies to free an H atom 0.48 eV too high (18%). Some of the measured barriers count from H₂ dissolved in the oxide, which could move that first error by 0.1 eV (6%) either way. Those are all in Si, SiGe, SiC or SiO₂, and no other material's, passivant's or step's energy was checked."}], "members": [{"member": "0%: a dangling bond on Si, backed by two O and one Si, with Si", "HSE06": 0.12, "HISS": 0.15, "r²SCAN": 0.02}, {"member": "25%: a dangling bond on Si, backed by two O and one Si, with Si₀.₇₅Ge₀.₂₅", "HSE06": 0.11, "HISS": 0.15, "r²SCAN": 0.02}], "agreement": {"margin": 0.05, "all methods": {"on_each_member's_sign": {"agree": 0, "disagree": 0, "too_close_to_tell": 2}, "on_each_pair's_order": {"agree": 0, "disagree": 0, "too_close_to_tell": 1}}, "HISS against HSE06": {"on_each_member's_sign": {"agree": 2, "disagree": 0}, "on_each_pair's_order": {"agree": 0, "disagree": 0, "too_close_to_tell": 1}, "mean_difference": 0.035, "mean_absolute_difference_as_percent_of_the_mean_size": 30.4, "mean_absolute_difference_in_changes_between_members_as_percent_of_their_mean_size": null}, "r²SCAN against HSE06": {"on_each_member's_sign": {"agree": 0, "disagree": 0, "too_close_to_tell": 2}, "on_each_pair's_order": {"agree": 0, "disagree": 0, "too_close_to_tell": 1}, "mean_difference": -0.095, "mean_absolute_difference_as_percent_of_the_mean_size": 82.6, "mean_absolute_difference_in_changes_between_members_as_percent_of_their_mean_size": null}}}]}